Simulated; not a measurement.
{"formula": "BaLa5", "space_group": "P4/mmm", "property": "vacancy", "of": {"defect": "Ba vacancy", "charge": 0}, "method": {"name": "r²SCAN supercell, relaxed in a fixed cell", "program": "dft", "known_error": "In 25 pure metals the vacancy's energy was 0.3 eV from the measured one on average and up to 1.1 eV off; no alloy or metallic compound was checked, and of magnetic compounds only two oxides, whose O vacancies were 0.3 and 0.9 eV too high."}, "notes": ["The remaining notes are on the crystal's structure and ground state.", "r²SCAN can give a metal moments that are too large, or that the real one lacks, and can choose the wrong order."], "caution": "Some of these results are doubtful; see the notes after them.", "values": {"formation_energy_with_its_atom_put_in_its_element_eV": null, "element_as": null, "change_of_net_moment_muB": null}, "structure": {"cell": {"a": 3.823, "c": 16.837}, "sites": [["Ba", "1a", 0, 0, 0], ["La", "1d", 0.5, 0.5, 0.5], ["La", "2g", 0, 0, 0.342], ["La", "2h", 0.5, 0.5, 0.1958]], "relaxed_in": "r²SCAN", "starting_structure": "a calculated one from the Alexandria database"}, "ground_state": {"method": "r²SCAN", "program": "dft", "energy_above_hull_meV_per_atom": 52, "magnetic_order": "ferromagnetic"}, "notes_on_the_results": {"notes": ["Another defect let the crystal relax to a form that is 22 meV per atom lower, so the crystal is unstable at 0 K.", "Its energy isn't settled. It changes the moments of atoms over 6.9 Å away by up to 0.5 μB, so the supercell has left the crystal's magnetic state. In a supercell of 48 atoms that repeats every 10.8 Å, the calculation gave −0.81 eV for the vacancy, against bcc Ba (space group Im-3m). The vacancy is set against the supercell relaxed without it, which lies 0.02 eV under the undistorted crystal. The cell's net moment changed by −0.80 μB. A lone vacancy's energy in this crystal may be very different, so nothing here counts as a value. A learned potential (PET-OMat) gave DFT its first guess."]}, "run_times": {"this_property": ["The learned potential PET-OMat, relaxations of a supercell with a vacancy (47 atoms, 1 defect position): 27 s on 16 vCPUs (AMD EPYC).", "r²SCAN relaxation in a fixed cell, 7 runs (8 k-points, spin-polarised): from 2.5 min (47 atoms, 4 steps) to 24 min (47 atoms, 11 steps) on 16 vCPUs (Intel Xeon), summing to 58 min.", "r²SCAN single point, 2 runs (6 atoms, spin-polarised): 37 s (64 k-points) and 1.7 min (576 k-points) on 4 vCPUs (Intel Xeon).", "r²SCAN single point, 3 runs (spin-polarised): from 5.9 min (47 atoms, 8 k-points) to 50 min (48 atoms, 72 k-points) on 16 vCPUs (Intel Xeon), summing to 83 min.", "Together these used 38 vCPU-hours.", "Its runs, timed or not, include those on the perfect crystal, but not any shared ones behind its element's energy."]}}